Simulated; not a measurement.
{"formula": "Sc2Si2O7", "space_group": "C2/m", "property": "Seebeck coefficient against doping and temperature", "of": {"carriers": "holes"}, "method": {"name": "Boltzmann equation at a constant relaxation time, on HSE06's bands with spin–orbit coupling, as our own script fitted them to its levels and r²SCAN's", "program": "The DFT code and BoltzTraP2 26.3.1", "known_error": "In our only tests with gaps over 1 eV in r²SCAN, on three oxides and TiCoSb, whose gaps reach 2.2 eV, it fell short of all 14 measured coefficients, typically by a third."}, "notes": ["BoltzTraP2 interpolated the bands from 221 k-points that symmetry leaves distinct, and misses further points near the edges by about 1 meV.", "Each mass is that of one parabolic band with as many holes and the same conductivity or Seebeck coefficient.", "The values without an axis are for grains of all orientations side by side. In so low a symmetry the axes are the conductivity's principal ones, which are found anew at each doping and temperature.", "While one sign of carrier conducts, the coefficient depends on how the relaxation time changes with energy, and not on its length. The second set of values has scattering in proportion to the density of states, which in doped crystals missed measurements by more, nearly always falling short, and sometimes had the wrong sign.", "Doping only moves the Fermi level in the static crystal's bands, which is crude at 10²¹ per cm³. Phonon drag and polarons are left out, and whether the crystal can be so doped or so heated isn't calculated.", "The remaining notes are on the crystal's structure and ground state.", "The gap in r²SCAN is typically 20 to 30% too narrow, by our tests."], "caution": "Some of these results are doubtful; see the notes after them.", "structure": {"cell": {"a": 6.514, "b": 8.499, "c": 4.688, "beta": 102.8}, "sites": [["Sc", "4g", 0, 0.3097, 0], ["Si", "4i", 0.224, 0, 0.408], ["O", "2c", 0, 0, 0.5], ["O", "4i", 0.3939, 0, 0.7205], ["O", "8j", 0.236, 0.1576, 0.2132]], "relaxed_in": "r²SCAN", "starting_structure": "a measured one from the Crystallography Open Database"}, "values": {"net_doping_per_cm3": [1e+18, 1e+19, 1e+20, 1e+21], "seebeck_coefficient_microvolt_per_K": {"300 K": [703, 505, 311, 144], "600 K": [809, 610, 413, 223], "900 K": [855, 656, 458, 263]}, "seebeck_coefficient_with_scattering_by_density_of_states_microvolt_per_K": {"300 K": [632, 434, 238, 66], "600 K": [739, 541, 344, 160], "900 K": [809, 611, 413, 224]}, "seebeck_coefficient_by_axis_microvolt_per_K": {"best conducting": {"300 K": [687, 489, 295, 134], "600 K": [794, 596, 399, 210], "900 K": [836, 638, 440, 243]}, "second": {"300 K": [735, 536, 340, 163], "600 K": [837, 639, 441, 250], "900 K": [885, 686, 488, 292]}, "third": {"300 K": [734, 535, 338, 151], "600 K": [820, 622, 424, 231], "900 K": [865, 667, 469, 274]}}, "conductivity_over_relaxation_time_1e18_per_ohm_m_s": {"300 K": [0.0079, 0.079, 0.78, 6.7], "600 K": [0.0054, 0.054, 0.54, 5.0], "900 K": [0.0042, 0.042, 0.42, 4.0]}, "conductivity_over_relaxation_time_by_axis_1e18_per_ohm_m_s": {"best conducting": {"300 K": [0.015, 0.15, 1.5, 12], "600 K": [0.0094, 0.094, 0.93, 8.4], "900 K": [0.0067, 0.067, 0.67, 6.2]}, "second": {"300 K": [0.0042, 0.042, 0.42, 4.2], "600 K": [0.0036, 0.036, 0.36, 3.5], "900 K": [0.0032, 0.032, 0.32, 3.1]}, "third": {"300 K": [0.0041, 0.041, 0.41, 3.9], "600 K": [0.0033, 0.033, 0.33, 3.0], "900 K": [0.0027, 0.027, 0.26, 2.5]}}, "fermi_level_below_the_valence_band_top_eV": {"300 K": [-0.15, -0.09, -0.03, 0.05], "600 K": [-0.37, -0.25, -0.13, 0.0], "900 K": [-0.61, -0.43, -0.25, -0.06]}, "conductivity_mass_in_electron_masses": {"300 K": [3.6, 3.6, 3.6, 4.2], "600 K": [5.2, 5.2, 5.2, 5.7], "900 K": [6.7, 6.7, 6.8, 7.1]}, "seebeck_mass_in_electron_masses": {"300 K": [5.1, 5.1, 5.1, 5.7], "600 K": [5.7, 5.8, 5.8, 5.9], "900 K": [5.5, 5.5, 5.5, 5.4]}, "highest_power_factor_over_relaxation_time_1e10_W_per_m_K2_s": {"300 K": 14, "600 K": 25, "900 K": 27}, "doping_at_that_power_factor_per_cm3": {"300 K": 1e+21, "600 K": 1e+21, "900 K": 1e+21}, "seebeck_coefficient_at_that_power_factor_microvolt_per_K": {"300 K": 144, "600 K": 223, "900 K": 263}, "gap_of_these_bands_eV": 6.39}, "ground_state": {"method": "r²SCAN", "program": "dft", "energy_above_hull_meV_per_atom": 0, "magnetic_order": "none"}, "notes_on_the_results": {"notes": ["The bands are r²SCAN's, corrected by a fit to HSE06's own levels at 56 k-points. Near the edges the fit misses a point that is left out of it by about 4 meV, on average.", "The bands have a gap of 6.39 eV, against a gap of 4.95 eV in r²SCAN with spin–orbit coupling.", "Within 0.3 eV of their top, the valence bands have maxima at Γ (one valley), at the zone-boundary point k = (0, 0, 0.5) (one valley, 0.04 eV lower), at the zone-boundary point k = (0, 0, 0.5) (one valley, 0.12 eV lower) and at the zone-boundary point k = (0.5, 0.5, −0.5) (2 valleys, 0.13 eV lower). Here k is in the reciprocal axes of the conventional cell. Valleys with a barrier of under 15 meV between them count as one.", "The highest power factor is sought among the dopings of 10¹⁷ to 10²¹ per cm³ that give the coefficient the carriers' own sign, and leave the Fermi level within 0.5 eV of the gap. At 300, 600 and 900 K it is still rising at one of those limits."]}, "run_times": {"this_property": ["r²SCAN+SOC single point with band energies, 4 runs (11 atoms, 80 k-points): from 8 s (bands at 17 k-points) to 42 s (bands at 148 k-points) on 16 vCPUs, summing to 91 s.", "Gaussian-process model of a hybrid's correction to the bands, 3 runs: 2 s each on 4 vCPUs (AMD EPYC), summing to 6 s.", "HSE06+SOC single point with band energies, 2 runs (11 atoms, 48 k-points, light settings): 3.3 min (bands at 17 k-points) and 15 min (bands at 22 k-points) on 16 vCPUs.", "BoltzTraP2, band interpolation and Boltzmann transport (11 atoms, 13 bands, 221 irreducible k-points): 8 s on 4 vCPUs (AMD EPYC).", "BoltzTraP2, band interpolation and search for valleys (11 atoms, 13 bands, 221 irreducible k-points): 2 s on 4 vCPUs (AMD EPYC).", "Together these used 5.2 vCPU-hours."]}}